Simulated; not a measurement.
{"formula": "Y(TeO3)Cl", "space_group": "Pnma", "property": "electric field gradients and quadrupole couplings", "method": {"name": "r²SCAN", "program": "dft", "known_error": "In our tests on 74 crystals, 83 quadrupole couplings of various elements lay typically 10% from the measured ones, and within 25% four times in five, though small ones can be far off."}, "notes": ["The gradients are for atoms at rest. Vzz is the tensor's principal value of largest size. A coupling is the size of eQVzz/h, for the isotope's tabulated quadrupole moment Q (Stone, IAEA, INDC(NDS)-0833, 2021). A site's number counts its element's sites in the structure's order.", "Spin–orbit coupling is left out, which can move the gradients at and beside Te. In our tests it moved some heavy elements' by next to nothing, and Bi's in Bi₂Se₃ by over half.", "The remaining notes are on the crystal's structure and ground state.", "The gap in r²SCAN is typically 20 to 30% too narrow, by our tests."], "structure": {"cell": {"a": 7.406, "b": 6.976, "c": 9.088}, "sites": [["Y", "4c", 0.0934, 0.25, 0.0366], ["Te", "4c", 0.1862, 0.25, 0.6307], ["Cl", "4c", 0.4269, 0.25, 0.1895], ["O", "4c", 0.2417, 0.25, 0.8289], ["O", "8d", 0.1439, 0.5666, 0.0667]], "relaxed_in": "r²SCAN", "starting_structure": "a guess, made by putting other elements into another crystal's structure, and relaxing or resizing it with learned potentials"}, "values": {"sites": {"Y": {"Vzz_1e21_V_per_m2": -8.84, "asymmetry": 0.37}, "Te": {"Vzz_1e21_V_per_m2": -46.6, "asymmetry": 0.29}, "Cl": {"Vzz_1e21_V_per_m2": 4.33, "asymmetry": 0.13, "Vzz_axis": "at 15° to its shortest bond (to Y)", "isotope": "35Cl", "quadrupole_coupling_size_MHz": 8.55, "highest_NQR_line_MHz": 4.28}, "O1": {"Vzz_1e21_V_per_m2": 9.99, "asymmetry": 0.12, "isotope": "17O", "quadrupole_coupling_size_MHz": 6.18, "highest_NQR_line_MHz": 1.85}, "O2": {"Vzz_1e21_V_per_m2": 9.89, "asymmetry": 0.09, "isotope": "17O", "quadrupole_coupling_size_MHz": 6.12, "highest_NQR_line_MHz": 1.83}}}, "ground_state": {"method": "r²SCAN", "program": "dft", "energy_above_hull_meV_per_atom": 0, "magnetic_order": "none"}, "notes_on_the_results": {"notes": ["Among the atoms of Cl, Vzz lies along 2 different directions.", "By Löwdin's projections, Cl's p orbital along the axis of Vzz holds 1.80 electrons, and the two across it 1.90 each on average. These counts move charge from anions to cations, so they compare only between sites with like neighbours, and to about 0.03 electron. In our tests an imbalance of under 0.2 electron followed the gradient poorly."]}, "run_times": {"this_property": ["r²SCAN single point with electric field gradients (24 atoms, 96 k-points): 11 s on 16 vCPUs (Intel Xeon).", "r²SCAN single point (24 atoms, 96 k-points): 32 s on 16 vCPUs (Intel Xeon).", "Together these used 11 vCPU-minutes."]}}